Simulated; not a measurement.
{"formula": "CsPbI3", "space_group": "Pnma", "property": "relaxed structure and ground state", "method": {"name": "r²SCAN+rVV10", "program": "dft", "spin_orbit_shift_from": {"band gap": "r²SCAN+rVV10+SOC", "formation energy": "r²SCAN+rVV10+SOC"}, "in_general": "The crystal is relaxed with density functional theory in a plane-wave PAW code, using r²SCAN+rVV10, with spin. That is r²SCAN, a meta-GGA functional, with the nonlocal rVV10 term for dispersion forces. DFT starts from a learned potential's guess (PET-MAD or PET-OMat) where that lies near the starting structure, and from the starting structure too where the guess goes far. A few collinear magnetic orders are tried wherever a moment survives, and the relaxation keeps the starting symmetry unless such an order lowers it. All this is at 0 K, for perfectly ordered crystals, without zero-point energy, spin–orbit coupling or a Hubbard U.", "caveats": ["The edges weren't searched for, so the gap with spin–orbit coupling may be narrower.", "Two forms have this group. This is the yellow one, and the black perovskite is calculated apart."]}, "structure": {"cell": {"a": 10.448, "b": 4.789, "c": 17.746}, "sites": [["Cs", "4c", 0.0836, 0.25, 0.1715], ["Pb", "4c", 0.3396, 0.25, 0.9391], ["I", "4c", 0.1999, 0.25, 0.7862], ["I", "4c", 0.3385, 0.25, 0.5022], ["I", "4c", 0.4669, 0.25, 0.1142]], "relaxed_in": "r²SCAN+rVV10", "starting_structure": "a measured one from the Crystallography Open Database", "before_relaxation": {"space_group": "Pnma", "cell": {"a": 10.45, "b": 4.796, "c": 17.76}, "sites": [["Cs", "4c", 0.0843, 0.25, 0.1709], ["Pb", "4c", 0.3397, 0.25, 0.938], ["I", "4c", 0.2009, 0.25, 0.7872], ["I", "4c", 0.3367, 0.25, 0.5016], ["I", "4c", 0.4681, 0.25, 0.1145]]}}, "values": {"volume_Å3_per_atom": 44.4, "density_g_per_cm3": 5.39, "formation_energy_eV_per_atom": -1.196, "cohesive_energy_eV_per_atom": 2.84, "band_gap_eV": 2.82, "least_direct_gap_eV": 2.87, "formation_energy_with_spin_orbit_eV_per_atom": -1.139, "band_gap_with_spin_orbit_eV": 2.14, "magnetic_order": "none"}, "measured": ["Measured at 295 K: a = 10.450 Å, b = 4.796 Å and c = 17.760 Å (Straus et al., Journal of the American Chemical Society, 2019; COD 4127358). The relaxed volume is 0.2% smaller. In the measured cell, the relaxed fractional coordinates put every atom within 0.03 Å of its measured place."], "notes_on_the_results": {"notes": ["Relaxed CsPbI₃: space group Pnma, 20 atoms in the primitive cell, 44.40 Å³ per atom, 5.39 g/cm³", "Neighbours: Cs has 9 I at 3.87 to 4.13 Å. Pb has 6 I at 3.08 to 3.38 Å [PbI₆ octahedron, angles 85 to 96°]. I1 has 1 Pb at 3.08 Å and 4 Cs (2 at 3.87 and 2 at 3.88 Å). I2 has 2 Pb at 3.23 Å (96° apart) and 3 Cs (2 at 3.93 and 1 at 4.01 Å). I3 has 3 Pb (2 at 3.27 and 1 at 3.38 Å) and 2 Cs at 3.99 and 4.13 Å.", "Formation energy: −1.196 eV per atom, from bcc Cs (space group Im-3m), fcc Pb (space group Fm-3m) and solid I₂ (space group Cmce).", "Magnetism: no moments survive from a start with parallel spins.", "Band gap (r²SCAN+rVV10): 2.82 eV, indirect, from a point near k = (0, 0.17, 0) to the zone-boundary point k = (0.5, 0, 0.5). The least direct gap is 2.87 eV, at a point near k = (0.39, 0, 0). Here k is in the reciprocal axes of the conventional cell.", "Band gap in r²SCAN+rVV10, with spin–orbit coupling: 2.14 eV, against 2.82 eV without it. The edges weren't searched for, so the gap with it may be narrower. With it the least direct gap is 2.17 eV.", "In r²SCAN+rVV10 the coupling raises the formation energy by 0.057 eV per atom, to −1.139."]}, "run_times": {"this_calculation": ["r²SCAN+rVV10 single point, 2 runs (20 atoms): 18 s (8 k-points) and 51 s (12 k-points, spin-polarised) on 4 vCPUs (AMD EPYC).", "r²SCAN+rVV10 relaxation, 2 runs (20 atoms): 21 s (48 k-points, 2 steps) and 42 s (12 k-points, 6 steps) on 16 vCPUs (Intel Xeon).", "r²SCAN+rVV10 single point with band energies, 3 runs (20 atoms, 12 k-points): from 19 s (bands at 14 k-points) to 24 s (bands at 24 k-points) on 16 vCPUs, summing to 65 s.", "r²SCAN+rVV10+SOC single point with band energies (20 atoms, 8 k-points, bands at 14 k-points): 80 s on 16 vCPUs (Intel Xeon).", "Together these used 60 vCPU-minutes."]}}